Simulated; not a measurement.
{"property": "XPS core-level shifts at a defect", "host": "hafnon, HfSiO₄", "formula": "HfSiO4", "space_group": "I4_1/amd", "defect": "N on a site of O next to N on a site of O", "symbol": "N_O–N_O(0)", "charge": 0, "series": ["Core-level shifts of N in hafnon, HfSiO₄", "Core-level shifts of the host's atoms around a guest on a site of O next to N on a site of O in hafnon, HfSiO₄"], "method": "Every value is calculated by DFT, and not measured, in the plane-wave PAW program VASP 6.6.1. The cell has 180 sites, on a lattice from r²SCAN in our DFT code, with one mean-value k-point, a cutoff of 410 eV and the PAW files Hf_sv_GW, N, O and Si_GW. The start is the lowest state of this charge in an earlier search of many sites, shapes and spins, in r²SCAN and HSE06. Its relaxation is in the meta-GGA r²SCAN, as a closed shell. That state's bonds, charges and core levels are used to choose at most three atoms, within 5.5 Å of the defect. On that structure, r²SCAN, the screened hybrid HSE06 and the GGA PBEsol give each one's binding energy as the difference of two total energies (ΔSCF), without and with a whole core hole. Its electron leaves the cell, the valence electrons relax, and the atoms and the other core electrons are held. The hole has no spin, and there is no spin–orbit coupling. Such an energy holds a constant of the PAW file, so only its shift is given, from a reference in the same supercell. Our own code aligns each cell with the perfect one by its far atoms' core levels, and takes out the potential of a charged defect's images, as Kumagai and Oba's point charges (Phys. Rev. B 89, 195205) in the crystal's calculated static permittivity. Bader charges are from critic2, with the smooth valence density summed in the whole density's basins, so they can differ from all-electron ones. The warm-ups start from neutral atoms' density, which in a charged cell draws a harmless warning from VASP's mixer (BRMIX).", "definitions": "A positive shift is to a higher binding energy. It's that between two peaks of one sample, with one Fermi level, in the limit of few defects. A defect that moves the Fermi level also moves all the peaks together, which isn't counted. A charged defect's own potential is counted, with no screening by free carriers or by a nearby defect of the other sign. The initial-state part is from the Kohn–Sham core level in the ground state, and the screening part is the rest, which is negative where the electrons screen the hole better than at the reference. The final state is the one that an SCF with a closed shell reached, and there are no satellites, widths or intensities. Few atoms lie beside a dilute defect, so a shift doesn't show that its peak could be seen. A small v is a vacancy.", "lab_check": "This method missed its lab check, whose mark was a mean miss of 25%. On 36 shifts of a host's atom with one or two known bonds changed, r²SCAN's mean miss was 0.63 eV, or 56% of the measured shifts' mean size (59% in HSE06 and 52% in PBEsol). Of the 34 that were measured at 0.3 eV or more, it gave 33 the right sign and 1 almost no shift, but it gave the smaller shift of Si–H in silicon the wrong sign. All are lines of O, C, Si, Ge or As, so no metal's line was checked, and none was measured at a lone defect in a bulk crystal. They are of the same bond at a surface, at an interface or in a film, where its strain, screening and charge differ. Our shift was too large in 13 of the 14 where our defect was charged (mostly O–H), and too small in 15 of the 22 where it was neutral. On 6 shifts between two forms of a guest, mostly in heavily doped or implanted samples, r²SCAN's mean miss was 2.55 eV (89%), with every sign right. Most of that miss is from two shifts in SiO₂ between forms of opposite charge, which it made about 2.5 times too large.", "known_error": "In our tests in r²SCAN, a cell about twice as large moved 35 shifts at 16 charged defects by a mean 0.02 eV (1.5% of their mean size) and at most 0.08, and 12 shifts at 6 neutral ones by a mean 0.04 eV (6%) and at most 0.15, at a deep defect in silicon. A cutoff of 600 eV with harder PAW files for the light elements moved 20 shifts by a mean 0.01 eV (0.7%). Like atoms' core levels in the perfect cells differ by up to 0.04 eV, and mostly by under 0.01, so a shift of under 0.1 eV means little. Searching 61 defects again, with three times the random moves, found a lower state at 7 of their 183 stable charges (4%).", "notes": ["In our tests on a few gas molecules, this PAW file for Hf, with its frozen core, made Hf 4f shifts from the HfO₂ molecule's line about 0.3 eV (19%) larger than all-electron ΔSCF's in PySCF."], "lines": [{"line": "N 1s", "atom": "N1", "which": "the defect's own N", "neighbours_in_r²SCAN": "1 N at 1.53 Å, 1 Si at 1.69 Å and 1 Hf at 2.06 Å", "Bader_charge_in_r²SCAN_e": -1.36, "against": "the line of N_O(-1) in the same crystal", "shift_eV": {"r²SCAN": 2.53, "HSE06": 2.53, "PBEsol": 2.43}, "agreement_between_methods": "The three methods agree on the sign. They span 0.10 eV, or 4% of their mean size.", "parts_in_r²SCAN_eV": {"initial_state": 2.42, "screening": 0.11}, "alignment_and_images_included_in_r²SCAN_eV": 0.27, "reference_sites_in_r²SCAN": [{"neighbours": "1 Si at 1.64 Å and 2 Hf at 2.02 to 2.14 Å", "Bader_charge_e": -1.89}]}, {"line": "N 1s", "atom": "N2", "which": "the defect's own N", "neighbours_in_r²SCAN": "1 N at 1.53 Å, 1 Si at 1.73 Å and 2 Hf at 2.23 to 2.24 Å", "Bader_charge_in_r²SCAN_e": -1.34, "against": "the line of N_O(-1) in the same crystal", "shift_eV": {"r²SCAN": 2.9, "HSE06": 2.93, "PBEsol": 2.81}, "agreement_between_methods": "The three methods agree on the sign. They span 0.12 eV, or 4% of their mean size.", "parts_in_r²SCAN_eV": {"initial_state": 2.81, "screening": 0.09}, "alignment_and_images_included_in_r²SCAN_eV": 0.27, "reference_sites_in_r²SCAN": [{"neighbours": "1 Si at 1.64 Å and 2 Hf at 2.02 to 2.14 Å", "Bader_charge_e": -1.89}]}, {"line": "Hf 4f", "atom": "Hf5", "which": "the Hf whose bonds the defect changes most, or one of several such, which is on or near a site of its own, 2.1 Å from the nearest part of the defect", "neighbours_in_r²SCAN": "2 N at 2.06 to 2.23 Å and 6 O at 2.08 to 2.40 Å", "Bader_charge_in_r²SCAN_e": 2.61, "against": "the line of Hf in the perfect crystal", "shift_eV": {"r²SCAN": -0.97, "HSE06": -1.0, "PBEsol": -0.91}, "agreement_between_methods": "The three methods agree on the sign. They span 0.09 eV, or 9% of their mean size.", "parts_in_r²SCAN_eV": {"initial_state": -0.83, "screening": -0.14}, "alignment_and_images_included_in_r²SCAN_eV": 0.0, "reference_sites_in_r²SCAN": [{"neighbours": "8 O at 2.12 to 2.26 Å", "Bader_charge_e": 2.74}]}], "structure_in_r²SCAN": {"shape": "One N lies 0.83 Å from a 3-fold site of O, with 1 N at 1.53 Å, 1 Si at 1.69 Å and 1 Hf at 2.06 Å. One N lies 0.54 Å from a 3-fold site of O, with 1 N at 1.53 Å, 1 Si at 1.73 Å and 2 Hf at 2.23 to 2.24 Å. Those two atoms are 1.53 Å apart.", "largest_force_eV_per_Å": 0.02, "triplet_above_the_closed_shell_at_this_structure_and_k_point_eV": 3.67, "nearest_and_most_shifted_atoms": {"columns": "atom, x, y and z (Å from the defect's middle), Bader charge (e), and initial-state shift (eV; Hf 4f, N 1s, O 1s and Si 2p) from its own site in the perfect crystal, or for one of the defect's own atoms from its reference", "rows": ["N1 0.325 -0.560 -0.411 -1.36 +2.42", "N2 -0.325 0.560 0.411 -1.34 +2.81", "Si3 0.663 -2.087 0.233 +3.15 -0.33", "Si4 0.852 0.982 1.606 +3.15 -0.26", "Hf5 0.800 1.170 -1.418 +2.61 -0.83", "Hf6 -2.486 1.032 0.086 +2.70 -0.10", "O7 2.095 1.214 0.598 -1.48 -0.37", "O8 -1.319 1.151 -1.826 -1.49 -0.23", "O9 -0.484 -2.367 1.343 -1.47 -0.20", "O10 0.753 -3.171 -0.993 -1.50 +0.19", "O11 0.897 -0.175 2.755 -1.48 -0.11", "O12 -2.572 -1.026 -0.287 -1.48 -0.09", "O13 1.952 -2.218 1.235 -1.48 -0.19", "O14 -2.556 -0.175 2.050 -1.48 -0.14", "O15 0.782 -0.155 -3.246 -1.49 +0.24", "O16 0.678 2.245 2.640 -1.48 -0.03", "O17 0.761 -4.295 -3.278 -1.47 +0.27", "Hf18 0.772 -5.462 -1.353 +2.74 +0.34"]}, "references": {"N_O(-1)": "One N lies on a 3-fold site of O, with 1 Si at 1.64 Å and 2 Hf at 2.02 to 2.14 Å."}, "primitive_cell_Å": ["3.2906 3.2906 2.9854", "-3.2906 -3.2906 2.9854", "3.2906 -3.2906 -2.9854"], "supercell_matrix": [[3, 1, 1], [-1, 0, 2], [-2, -3, -2]], "nearest_image_Å": 13.7}, "run_times": ["r²SCAN relaxation in VASP, with core levels and a triplet's single point, 2 runs (180 atoms): 1,091 to 1,528 s each on 16 vCPUs (AMD EPYC, Intel Xeon).", "r²SCAN relaxation of the perfect cell in VASP, with core levels (180 atoms): 632 s on 16 vCPUs (AMD EPYC).", "r²SCAN single point in VASP, and its Bader charges in critic2, 3 runs (180 atoms): 389 to 599 s each on 16 vCPUs (AMD EPYC, Intel Xeon).", "r²SCAN single points without a core hole and with each, in VASP, from a semilocal warm-up, 4 runs (180 atoms): 564 to 1,578 s each on 16 vCPUs (AMD EPYC).", "HSE06 single point without a core hole, in VASP, from a semilocal warm-up, 3 runs (180 atoms): 2,221 to 2,858 s each on 16 vCPUs (AMD EPYC, Intel Xeon).", "HSE06 single point with a core hole, in VASP, from a semilocal warm-up, 6 runs (180 atoms): 2,060 to 5,229 s each on 16 vCPUs (AMD EPYC).", "PBEsol single points without a core hole and with each, in VASP, from a semilocal warm-up, 4 runs (180 atoms): 298 to 1,083 s each on 16 vCPUs (AMD EPYC, Intel Xeon).", "PBEsol single point without a core hole, in VASP, from a semilocal warm-up (180 atoms): 259 s on 16 vCPUs (AMD EPYC)."]}